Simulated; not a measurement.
{"formula": "MnFeCo2", "space_group": "Imm2", "property": "magnetocrystalline anisotropy and orbital moments", "method": {"name": "r²SCAN with spin–orbit coupling, in the projected form, by second variation, summed by tetrahedra", "program": "dft", "known_error": "On 20 ferromagnetic metals in our tests, given their measured structures and orders, it had the measured easy direction for 16 and the anisotropy constant within a factor of two for 10, but another order can reverse its sign. r²SCAN has no unique form for spins that can tilt. On 60 random magnets with small cells, in the DFT code but with smearing, older PAW data and coarser k-meshes, the spin–orbit part in its multicollinear form, which we trust less, differed from the projected form's by a median of 21%, and had the other sign for 6. In the projected form, second variation came within 10% of self-consistent runs for 56 of the 58 of those that had both."}, "notes": ["These values belong to the calculated collinear order, which may well not be the real one, and another order would have others.", "The anisotropy field is 2K/M, the magnetic hardness is √(K/μ₀M²), and the bound on the energy product is for a coercivity as large as that field.", "An element's sites are numbered as they come in the structure.", "The remaining notes are on the crystal's structure and ground state.", "r²SCAN puts the magnetic metals Cr, Fe and Co too low in energy beside many of their compounds, so one that has been made can seem unstable, most of all where that element is among its competing phases.", "r²SCAN can give a metal moments that are too large, or that the real one lacks, and can choose the wrong order."], "caution": "Some of these results are doubtful; see the notes after them.", "structure": {"cell": {"a": 2.864, "b": 4.021, "c": 8.185}, "sites": [["Mn", "2a", 0, 0, 0], ["Fe", "2b", 0, 0.5, 0.235], ["Co", "2a", 0, 0, 0.4927], ["Co", "2b", 0, 0.5, 0.7534]], "relaxed_in": "r²SCAN", "starting_structure": "a calculated one from the Alexandria database"}, "values": {"anisotropy_constant_MJ_per_m3": 0.099, "anisotropy_energy_meV_per_magnetic_atom": 0.0073, "easy_axis": "c", "hard_axis": "b", "direction_is_clear_of_the_k_point_error": true, "anisotropy_field_T": 0.1, "magnetic_hardness_parameter": 0.14, "bound_on_the_energy_product_kJ_per_m3": 190, "spin_magnetisation_T": 2.43, "orbital_moments_μB": {"spins along c": {"Mn": 0.012, "Fe": 0.052, "Co1": 0.057, "Co2": 0.068}, "spins along a": {"Mn": 0.014, "Fe": 0.052, "Co1": 0.063, "Co2": 0.068}}}, "ground_state": {"method": "r²SCAN", "program": "dft", "energy_above_hull_meV_per_atom": 77, "magnetic_order": "ferromagnetic"}, "notes_on_the_results": {"notes": ["Spin–orbit coupling is added to the collinear state by second variation. In r²SCAN the spin moments within atomic spheres are Mn 3.37, Fe 3.02, Co1 1.89, Co2 1.97 μB. The magnetic atoms are taken to be those of Mn, Fe, Co1 and Co2.", "The easiest direction is c. Spins along a cost 0.0073 meV per magnetic atom more, and along b, the hardest, 0.0138. The barrier between the first two is K = 0.099 MJ/m³, to within about 0.043 from the k-points and how they are summed.", "In meV per magnetic atom, the energy along a less that along c is made of +0.0078 from spin–orbit coupling in second variation with smearing, −0.0003 from removing the smearing and −0.0002 from the dipolar fields between the atoms (without a sample's shape). Half the change in each element's spin–orbit energy is Mn −0.0019, Fe +0.0046, Co +0.0043. That splits what two elements cause together equally between them, and would add up to the first part if second order were exact.", "Orbital moments are means over a site's atoms, projected on orthogonalised (Löwdin) atomic orbitals, in second variation, and positive where parallel to the atom's spin.", "The dipolar part is summed over the spin density of the run without spin–orbit coupling. It leaves out each atom's field on itself, taking an atom to be all the points that lie nearest to it. With touching spheres as the atoms, it would be −0.0001 meV per magnetic atom, in place of −0.0002.", "In its projected form, r²SCAN sees the spin density only along the direction that is being tested, so a tilt of the spins away from that direction has no exchange field.", "The finest k-mesh has 4,680 points. The directions' energies are summed on it by tetrahedra, which have no smearing but converge more slowly with the k-mesh. The density, the spin and orbital moments and the elements' shares have a Gaussian smearing of 0.1 eV. The PAW data and the cutoff, of 561 eV, are the defaults of the DFT code.", "The anisotropy is for 0 K, and includes the dipolar energy. We haven't tested the orbital moments against measurements. The anisotropy belongs to the distorted crystal, and can be quite different in space group I-4m2, with which the relaxation began.", "The remaining notes are on the crystal's structure and ground state.", "The crystal's relaxation began in space group I-4m2 with 4 atoms in the primitive cell, and didn't keep that symmetry.", "Another structure of this formula, one from Alexandria in space group P4/mmm, lies 62 meV per atom below the crystal."]}, "run_times": {"this_property": ["r²SCAN single point (8 atoms, 585 k-points, spin-polarised): 60 s on 4 vCPUs (Intel Xeon).", "NumPy and SciPy, dipolar sum over the spin density: 3 s on 4 vCPUs (Intel Xeon).", "r²SCAN single point with force-theorem magnetic anisotropy, continued from the converged state (8 atoms, 585 k-points, 4,680-point k-mesh for the non-self-consistent bands, spin-polarised): 11 min on 4 vCPUs (Intel Xeon).", "Together these used 47 vCPU-minutes."]}}